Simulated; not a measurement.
{"formula": "K2NiMo2O8", "space_group": "Cmce", "property": "refractive index and optical absorption", "method": {"name": "r²SCAN+U by independent particles, moved to HSE06's gap, without excitons, local fields, phonons or spin–orbit coupling", "program": "dft", "known_error": "We have no test on magnets, and in our tests on 54 other crystals with direct gaps over 1.2 eV, it missed the refractive index measured below the gap by 3% on average."}, "notes": ["In a magnet one shift for all transitions is crude, and those within an ion's own shell, which colour many such crystals, are missing.", "The onsets share the error of HSE06's gap. In our tests on 44 magnetic insulators of 3d metals, HSE06 missed the measured gap, mostly an edge of absorption, by 0.7 eV on average, and was usually too wide.", "Coordinates of k are in the reciprocal axes of the conventional cell.", "The remaining notes are on the crystal's structure and ground state.", "In our tests on oxides of divalent Mn or Ni, the gap in r²SCAN with a U was mostly too narrow, by up to 1.8 eV.", "r²SCAN+U can choose the wrong magnetic order, or give one to a crystal that really has none."], "values": {"refractive_index_at_long_wavelengths": 1.84, "electronic_permittivity": 3.4, "refractive_index_at_589_nm": 1.89, "refractive_index_at_589_nm_by_polarisation": {"along a": 1.88, "along b": 1.89, "along c": 1.9}, "birefringence_at_long_wavelengths": 0.016, "birefringence_at_589_nm": 0.017, "abbe_number": 28, "onset_of_direct_absorption_at_1_per_μm_eV": 4.78, "onset_above_band_gap_eV": 0.01, "onset_of_direct_absorption_at_10_per_μm_eV": 4.96, "direct_absorption_at_589_nm_per_μm": 0, "efficiency_of_an_ideal_solar_cell_0.5_μm_thick_by_direct_absorption_percent": 0.0}, "structure": {"cell": {"a": 8.467, "b": 19.031, "c": 10.88}, "sites": [["K", "8e", 0.25, 0.2135, 0.25], ["K", "8f", 0, 0.1306, 0.5688], ["Ni", "8d", 0.1789, 0, 0], ["Mo", "8f", 0, 0.0304, 0.2831], ["Mo", "8f", 0, 0.1571, 0.9686], ["O", "8f", 0, 0.0029, 0.8731], ["O", "8f", 0, 0.1221, 0.2923], ["O", "8f", 0, 0.1843, 0.8137], ["O", "8f", 0, 0.233, 0.0604], ["O", "16g", 0.1627, 0.0028, 0.6358], ["O", "16g", 0.1759, 0.1091, 0.004]], "relaxed_in": "r²SCAN+U (U = 2.4 eV on Ni and 2.7 eV on Mo)", "starting_structure": "a measured one from the Crystallography Open Database"}, "ground_state": {"method": "r²SCAN+U", "program": "dft", "energy_above_hull_meV_per_atom": 4, "magnetic_order": "antiferromagnetic"}, "notes_on_the_results": {"notes": ["Every transition is moved up by 0.95 eV, which makes the least direct gap 4.77 eV, as in HSE06. That is also its band gap.", "The transition across r²SCAN+U's least direct gap, at the zone-boundary point k = (0, 1, 0), is weak: its Kane energy 2|p|²/m is 0.16 eV, as a mean over polarisations (0.21 along a, 0.00 along b and 0.27 along c). That is summed over the 2 transitions within about 0.03 eV of the lowest. The first transition at that point whose mean Kane energy is 1 eV or more lies 0.84 eV higher.", "Some polarisation reaches 1 per μm at 4.77 eV, and at 4.95 eV all of them do, a spread of 0.18 eV. By axis, it is first reached at 4.77 eV along a, 4.95 eV along b and 4.77 eV along c.", "Up to 12 eV, the mean ε₂, smoothed by 0.1 eV, has peaks of 4.7 at 6.2 eV, 4.4 at 8.4 eV, 4.0 at 9.2 eV and 2.8 at 10.9 eV."]}, "run_times": {"this_property": ["HSE06 single point with band energies (52 atoms, 6 k-points, bands at 4 k-points, spin-polarised): 91 s on 32 vCPUs (AMD EPYC).", "r²SCAN+U single point with independent-particle optics (52 atoms, 48 k-points, 460 bands, k·p interpolation between the k-points, spin-polarised): 4.5 min on 16 vCPUs (AMD EPYC).", "r²SCAN+U single point with independent-particle optics (52 atoms, 48 k-points, 1 k-point for the optics, 157 empty bands, spin-polarised): 4.4 min on 16 vCPUs (AMD EPYC).", "Together these used 3.2 vCPU-hours."]}}